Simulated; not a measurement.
{"formula": "La3MnAlS7", "space_group": "P6_3", "property": "surface energy and band edges", "of": {"face": "(1 0 -1 0)", "termination": "half a plane of Mn, with S at 0.77 Å beneath it as cut"}, "method": {"name": "r²SCAN on a slab, with HSE06 for the band edges that are marked so", "program": "dft", "known_error": "Magnets with a gap are untested, and on ten faces of other crystals ionisation energies were on average 0.8 eV too low in r²SCAN and 0.4 eV off in HSE06, and up to 1.7 and 1.1 too low."}, "notes": ["Those differ slightly, which adds to the error of any difference between the runs, and can by itself fail a check.", "The slab was started in the crystal's magnetic order, and no other was tried at the face.", "The band edges are the crystal's own, and leave out the face's states in the gap.", "The moments are sizes, for each element's outermost atoms, however deep those lie. Each is within a sphere whose radius is about 0.4 of its atom's shortest bond, so a change in that bond at the face changes the value by that alone.", "The cut leaves half of one plane on each side, and a face that ends in a whole plane can have very different values.", "The cut breaks 9.6 La–S (2.94 to 3.03 Å), 9.6 Mn–S (2.56 to 2.61 Å) and 3.2 Mn–Mn (3.03 Å) bonds per nm², for the two new faces together.", "The slab's atoms weren't shaken in DFT, so any distortion that orders the orbitals at the face may have been missed. In our tests with a U on six faces whose ions have a choice of orbitals, shaking lowered two surface energies, by 12 and 23%.", "The slab is bare and stoichiometric. A learned potential (PET-OMat) chose its cut and starting positions, from which r²SCAN relaxed it, with its middle held. A reconstruction may have been missed.", "The remaining notes are on the crystal's structure and ground state.", "r²SCAN can choose the wrong magnetic order, or give one to a crystal that really has none."], "caution": "The crystal's structure or ground state is in some doubt; see the notes after the results.", "values": {"surface_energy_J_per_m2": 0.76, "ionisation_energy_eV": 4.86, "electron_affinity_eV": 2.73, "ionisation_energy_hse06_eV": 5.38, "electron_affinity_hse06_eV": 2.38, "gap_at_face_eV": 2.02, "empty_surface_states_below_conduction_bottom_eV": 0.11, "tensile_surface_stress_averaged_over_directions_N_per_m": 0.1, "outer_atoms_move_out_from_slab_middle_A": {"Mn": -0.44}, "moment_within_spheres_of_topmost_atoms_μB": {"Mn": 3.96}, "their_moment_within_spheres_in_the_crystal_μB": {"Mn": 4.24}}, "structure": {"cell": {"a": 10.261, "c": 6.064}, "sites": [["La", "6c", 0.1377, 0.3749, 0], ["Mn", "2a", 0, 0, 0.2813], ["Al", "2b", "1/3", "2/3", 0.4198], ["S", "2b", "1/3", "2/3", 0.7851], ["S", "6c", 0.0869, 0.2331, 0.5393], ["S", "6c", 0.1033, 0.5843, 0.2739]], "relaxed_in": "r²SCAN", "starting_structure": "a calculated one from the Materials Project", "slab": {"atoms": 72, "thickness_A": 26.7, "surface_cell": {"a": 6.06, "b": 10.26, "gamma": 90.0}}}, "ground_state": {"method": "r²SCAN", "program": "dft", "energy_above_hull_meV_per_atom": 0, "magnetic_order": "antiferromagnetic"}, "notes_on_the_results": {"notes": ["Another cut of this face gives 0.81 J/m².", "The remaining notes are on the crystal's structure and ground state.", "Without a U, the gap in r²SCAN of a compound with moments on an open d shell can be several times too narrow."]}, "run_times": {"this_property": ["The learned potential PET-OMat, first guess at the structure, which DFT may not use (24 atoms): 11 s on 4 vCPUs (AMD EPYC).", "The learned potential PET-OMat, screening and relaxations of candidate slabs, 6 runs: from 53 s (at most 96 atoms, 1 face) to 4.1 min (at most 96 atoms, 12 faces) on 16 vCPUs, summing to 13 min.", "r²SCAN single point, 19 runs (spin-polarised): from 22 s (24 atoms, 28 k-points) to 5.4 min (72 atoms, 36 k-points, cell with vacuum) on 16 vCPUs (AMD EPYC), summing to 42 min.", "r²SCAN single point (120 atoms, 25 k-points, spin-polarised, cell with vacuum): 30 min on 32 vCPUs (Intel Xeon).", "r²SCAN single point, 3 runs (24 atoms, spin-polarised): from 26 s (16 k-points) to 63 s (24 k-points) on 4 vCPUs (AMD EPYC), summing to 2.2 min.", "r²SCAN relaxation in a fixed cell, 6 runs (spin-polarised, cell with vacuum): from 78 s (48 atoms, 6 k-points, 6 steps) to 5.6 min (72 atoms, 3 k-points, 14 steps) on 16 vCPUs (AMD EPYC), summing to 15 min.", "r²SCAN single point with band energies, 3 runs (8 k-points, bands at 17 k-points, spin-polarised, cell with vacuum): from 4.1 min (72 atoms) to 9.4 min (96 atoms) on 16 vCPUs (AMD EPYC), summing to 19 min.", "r²SCAN single point with band energies (24 atoms, 16 k-points, bands at 1 k-point, spin-polarised): 32 s on 4 vCPUs (AMD EPYC).", "HSE06 single point with band energies (24 atoms, 16 k-points, bands at 3 k-points, spin-polarised): 87 s on 16 vCPUs (AMD EPYC).", "HSE06 single point, 2 runs (48 atoms, 4 k-points, spin-polarised, cell with vacuum): 61 to 63 min each on 16 vCPUs (AMD EPYC).", "HSE06 single point (72 atoms, 2 k-points, spin-polarised, cell with vacuum): 41 min on 32 vCPUs (AMD EPYC).", "r²SCAN single point, 2 runs (96 atoms, 30 k-points, spin-polarised, cell with vacuum): 70 to 73 min each on 32 vCPUs (AMD EPYC).", "Together these used 171 vCPU-hours.", "These runs were for 7 cuts of its faces together."]}}